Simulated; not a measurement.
{"formula": "BaLaS2F", "space_group": "P4/nmm", "property": "relaxed structure and formation energy", "method": {"name": "r²SCAN+rVV10", "program": "dft", "known_error": "On compounds with a large volume per atom in our tests, it missed measured formation enthalpies by 0.06 eV per atom and volumes by 1.7% on average. Its competing phases and elements may have used one too. Put on one zero, their energies agreed within 0.13 meV per atom in nine of ten, but about one magnetic run in fifty ended in another state."}, "notes": ["A learned potential took the relaxation's first steps, and DFT finished it. No distortion of lower symmetry was looked for, except any that an order of spins or orbitals brings, so the crystal may be unstable against one.", "The hull is built from a list of measured and predicted phases of these elements, in the same method. Most of those were relaxed by a learned potential and then loosely by DFT, which in a few left the potential's cell as it was.", "A label such as S1 counts that element's sites, in the structure's order.", "Our list of phases has no other structure of this formula, so none was compared."], "caution": "Some of these results are doubtful; see the notes after them.", "structure": {"origin_choice": 2, "cell": {"a": 4.214, "c": 14.497}, "sites": [["Ba", "2c", 0.25, 0.25, 0.1072], ["La", "2c", 0.25, 0.25, 0.6208], ["S", "2c", 0.25, 0.25, 0.4071], ["S", "2c", 0.25, 0.25, 0.7996], ["F", "2a", 0.75, 0.25, 0]], "relaxed_in": "r²SCAN+rVV10", "before_relaxation": {"source": "a calculated one from the Alexandria database", "space_group": "P4/nmm", "origin_choice": 2, "cell": {"a": 4.237, "c": 14.79}, "sites": [["Ba", "2c", 0.25, 0.25, 0.1088], ["La", "2c", 0.25, 0.25, 0.619], ["S", "2c", 0.25, 0.25, 0.4092], ["S", "2c", 0.25, 0.25, 0.7951], ["F", "2a", 0.75, 0.25, 0]]}}, "values": {"formation_energy_eV_per_atom": -2.965, "energy_above_hull_meV_per_atom": 115, "cohesive_energy_eV_per_atom": 5.66, "band_gap_eV": 0.77, "gap_is_direct": true, "least_direct_gap_eV": 0.77, "density_g_per_cm3": 4.64, "volume_Å3_per_atom": 25.74, "magnetic_order": "none", "dimensions_of_bonding": 3, "is_polar": false, "nearest_neighbours_Å": {"La–S": 2.59, "Ba–F": 2.62}, "neighbours": {"Ba": "4 F at 2.62 Å and 4 S at 3.27 Å", "La": "6 S (1 at 2.59, 4 at 3.01 and 1 at 3.10 Å) [LaS₆ octahedron, uneven bonds, angles 82 to 98°]", "S1": "5 La (4 at 3.01 and 1 at 3.10 Å)", "S2": "1 La at 2.59 Å and 4 Ba at 3.27 Å", "F": "4 Ba at 2.62 Å"}, "lowest_mixture_of_other_formulas": [{"formula": "LaSF", "space_group": "P4/nmm", "share_of_atoms": 0.6, "formation_energy_eV_per_atom": -3.502, "structure_is_from": "the Materials Project"}, {"formula": "BaS", "space_group": "Fm-3m", "share_of_atoms": 0.4, "formation_energy_eV_per_atom": -2.448, "structure_is_from": "the Materials Project"}], "energy_above_that_mixture_meV_per_atom": 115}, "notes_on_the_results": {"notes": ["Through its 4 S and 4 F, Ba shares faces with 4 Ba, edges with 4 Ba, and corners with 4 Ba and 4 La. Through its 6 S, La shares edges with 8 La, and corners with 4 Ba and 4 La (La–S–La 165°).", "The formation energy is relative to bcc Ba, double hcp La, orthorhombic S₈ and F₂ molecules.", "No moments survive from a start with parallel spins.", "The band gap is direct, at Γ.", "At its size, the gap in r²SCAN+rVV10 is typically 20 to 40% too narrow, by our tests, and can be under half the real one."]}, "run_times": {"relaxation_and_ground_state": ["The learned potential PET-MAD, first guess at the structure, which DFT may not use (10 atoms): 14 s on 4 vCPUs (AMD EPYC).", "r²SCAN+rVV10 single point, 3 runs (10 atoms): from 12 s (32 k-points, spin-polarised) to 16 s (243 k-points) on 4 vCPUs (AMD EPYC), summing to 43 s.", "r²SCAN+rVV10 relaxation (10 atoms, 72 k-points, 6 steps): 22 s on 4 vCPUs (AMD EPYC).", "r²SCAN+rVV10 single point with band energies (10 atoms, 128 k-points, bands at 78 k-points): 9 s on 16 vCPUs (AMD EPYC).", "r²SCAN+rVV10 single point with band energies (10 atoms, 128 k-points, bands at 3 k-points): 13 s on 4 vCPUs (AMD EPYC).", "Together these used 8.5 vCPU-minutes."]}}